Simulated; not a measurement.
{"formula": "AgPO4", "space_group": "C2/c", "property": "effective masses", "method": {"name": "r²SCAN without spin–orbit coupling or phonons, as the bare bands' conductivity masses, averaged over each edge's carriers at 300 K", "program": "The DFT code and BoltzTraP2 26.3.1"}, "notes": ["A carrier's mass is the harmonic mean over directions.", "The distance to the next band is the least at one k-point, among the states within 0.1 eV of the edge.", "Coordinates of k are in the reciprocal axes of the conventional cell.", "The remaining notes are on the crystal's structure and ground state.", "In our tests on oxides and fluorides of Cu or Ag that is beyond divalent, the gap in r²SCAN was typically 45 to 65% narrower than HSE06's, which may itself be too wide."], "caution": "Some of these results are doubtful; see the notes after them.", "values": {"electron_mass_mₑ": 3.9, "electron_masses_by_direction_mₑ": {"at 2° from c": 2.4, "along b": 3.2, "at 2° from the normal to the bc plane": 28}, "electron_density_of_states_mass_mₑ": 6.5, "effective_density_of_conduction_states_at_300_K_per_cm3": 4.2e+20, "conduction_bottom_at": "zone-boundary point k = (1, 0, 0)", "distance_to_the_next_conduction_band_eV": 0.41, "hole_mass_mₑ": 4.2, "hole_masses_by_direction_mₑ": {"at 4° from [10−1]": 1.9, "at 6° from [101]": 10, "along b": 12}, "hole_density_of_states_mass_mₑ": 8.8, "effective_density_of_valence_states_at_300_K_per_cm3": 6.5e+20, "valence_top_at": "zone-boundary point k = (1, 0, 0)", "distance_to_the_next_valence_band_eV": 0.01}, "structure": {"cell": {"a": 7.785, "b": 5.652, "c": 7.56, "beta": 97.63}, "sites": [["Ag", "4c", 0.25, 0.25, 0], ["P", "4e", 0, 0.0847, 0.25], ["O", "8f", 0.0176, 0.2373, 0.0835], ["O", "8f", 0.1692, 0.0601, 0.782]], "relaxed_in": "r²SCAN", "starting_structure": "a calculated one from the Alexandria database"}, "ground_state": {"method": "r²SCAN", "program": "dft", "energy_above_hull_meV_per_atom": 47, "magnetic_order": "none"}, "notes_on_the_results": {"notes": ["The gap of these bands, 1.24 eV, is well under HSE06's with spin–orbit coupling, 2.39, so their edges may be other states than the real ones, or have other shapes.", "The remaining notes are on the crystal's structure and ground state.", "Learned potentials relaxed some other structures of this formula and put them higher, and DFT didn't calculate them, so one may still be lower."], "on_the_method": {"known_error": "We have no test on bands as narrow as its electrons' and holes', whose masses depend strongly on the functional, and whose real carriers often hop as small polarons."}}, "run_times": {"this_property": ["r²SCAN single point with band energies, 2 runs (12 atoms, 63 k-points): 9 s (bands at 1 k-point) and 15 s (bands at 95 k-points) on 4 vCPUs (AMD EPYC).", "r²SCAN single point with band energies, 4 runs (12 atoms, 63 k-points): from 16 s (bands at 320 k-points) to 20 s (bands at 280 k-points) on 16 vCPUs (AMD EPYC), summing to 70 s.", "BoltzTraP2, band interpolation and Boltzmann transport (12 atoms, 6 bands, 604 irreducible k-points): 13 s on 4 vCPUs (AMD EPYC).", "Together these used 21 vCPU-minutes."]}}